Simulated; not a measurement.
{"formula": "Lu2(CN2)3", "space_group": "R-3c", "property": "core-level shift in X-ray photoemission", "of": {"line": "N 1s", "reference": "TiN, in space group 225"}, "method": {"name": "r²SCAN without spin–orbit coupling, with a core electron taken out of one atom in a supercell of 88 atoms, and the valence electrons relaxed (ΔSCF). Our own script subtracts the reference crystal's result", "program": "VASP 6.6.1, with our DFT code and pydefect 0.10.1 for a charged supercell's images", "known_error": "In our tests on 31 lines of mostly covalent crystals with a gap and no oxygen or halogen, it missed the measured shifts by 0.3 eV on average, usually too high, and by about 0.9 in diamond, AlN and ZnS, while in ionic oxides most shifts were about 1 eV too high."}, "notes": ["The hole leaves the supercell charged. The screening part includes a correction of +0.53 eV for its periodic images, with the electrons' permittivity of 2.9 to 5.1 that our DFT code gives in r²SCAN.", "Counted from the valence band's top, as the known error's measurements of such crystals are too, a shift tells as much of that top as of the atom's charge. Counted from the Fermi level, as most spectra are, the line would lie higher by up to that top's real distance from the conduction band. The top is r²SCAN's, whose error differs between kinds of state, so a small shift between two crystals with unlike tops may be the functional's.", "The f states of Lu are treated as ordinary bands, without spin–orbit coupling or a correction for their correlation. If they lie at the valence band's top, the energy, which is counted from there, is less sure than usual.", "A positive shift is a higher binding energy than the reference's. The initial-state part is from the level's depth in the ground state, and the screening part is positive where the hole is screened less well than in the reference. Satellites, vibrations and surfaces are left out.", "The level's depth is from the crystal's own cell, and the screening part from two runs of the supercell with the same settings, with the hole and without. There the hole's atom is a species of its own, and the others may have softer PAW files.", "The reference was calculated at its measured structure.", "The remaining notes are on the crystal's structure and ground state.", "The gap in r²SCAN is typically 20 to 30% too narrow, by our tests."], "values": {"binding_energy_from_the_valence_band_top_eV": 396.29, "binding_energy_shift_eV": -0.88, "initial_state_part_eV": -2.82, "screening_part_eV": 1.94, "counted_from": "the valence band's top", "reference_counted_from": "the Fermi level"}, "structure": {"cell": {"a": 6.269, "c": 29.46}, "sites": [["Lu", "12c", 0, 0, 0.1641], ["C", "18e", 0.2965, 0, 0.25], ["N", "36f", 0.0042, 0.4099, 0.9559]], "relaxed_in": "r²SCAN", "starting_structure": "a measured one from the Crystallography Open Database"}, "ground_state": {"method": "r²SCAN", "program": "our DFT code", "energy_above_hull_meV_per_atom": 0, "magnetic_order": "none"}, "run_times": {"this_property": ["Our DFT code, r²SCAN DFPT permittivity and Born charges with their ground state (22 atoms, 32 k-points, further k-points of its own for the field's response): 23 s on 16 vCPUs (AMD EPYC).", "pydefect, image-charge correction: 2 s on 4 vCPUs (Intel Xeon).", "Its runs, timed or not, include those on its reference."]}}